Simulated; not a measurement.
{"title": "H* + H* → H₂(g), at two neighbouring top atoms (Ga–H and Ga–H) on H-covered GaN(0001), strained by −1.5% in its plane", "sort": "recombinative desorption", "process": "epitaxy on GaN from the vapour, or its doping, pretreatment or contamination", "equation": "H* + H* → H₂(g)", "surface": "H-covered GaN(0001), strained by −1.5% in its plane: the face that ends in Ga. Three top atoms in four bear H. The site is two neighbouring top atoms (Ga and Ga), which each bear H. In the equation, * marks a group on the surface.", "series": [{"series": "recombinative desorption, as the strain changes (reaction: H* + H* → H₂(g); crystal: GaN; face: (0001); cover of the other sites: H; at two neighbouring top atoms (Ga–H and Ga–H), with one top atom in four uncovered)", "what_changes": "the strain", "here": "strained by −1.5% in its plane"}, {"series": "recombinative desorption, as the reaction changes (crystal: GaN; face: (0001); cover of the other sites: H; site: two neighbouring top atoms; strain: strained by −1.5% in its plane)", "what_changes": "the reaction", "here": "H* + H* → H₂(g), at two neighbouring top atoms (Ga–H and Ga–H), with one top atom in four uncovered"}], "method": {"slab": "The slab has 8 atomic layers, and was built, before its strain, at the bulk's r²SCAN+rVV10 lattice constants. Its lowest two layers are held, as is the underside's ending of H on three dangling bonds in four and BF₃ on the fourth. The top's reconstruction and cover were chosen, and weren't tested against others. For this record DFT relaxed all but the 45 held atoms of the slab's 126 (Ga₄₈B₃N₄₈H₁₈F₉), in a periodic cell of 10.84 by 10.84 Å at 120° (1.02 nm²) that is 25 Å high.", "dft": "Plane-wave PAW DFT in our DFT code, with a cutoff of 570 eV (around which the plane waves fade out), a 2×2 mesh of k-points shifted from Γ by 0.5 and 0.5 of a step, Gaussian smearing of 0.02 eV and a dipole correction. Each gas is one molecule in a box, at the same cutoff. Structures were converged on r²SCAN+rVV10's own forces, to 0.03 eV/Å unless a doubt says otherwise, by our optimiser, in which a learned potential only chooses the next point. Each energy is then a single point with a search for lower electronic states, magnetic ones included. The values in HSE06-D3(BJ), rev-vdW-DF2, RPBE and ωB97M-V are such single points on r²SCAN+rVV10's structures, and not those methods' own minima or saddles. RPBE has no dispersion term, so can put a state that dispersion binds, as it does a large adsorbed molecule, far too high.", "search": "Paths were searched with the potential PET-MAD (PET-MAD-S 1.6, learned from r²SCAN without spin), with D3(BJ) added. From 1 choice of reacting atoms it relaxed 95 poses with the bonds half made, tried to climb from 1 of them to saddles, and drove the bonds from 10 other starts, and found 11 paths, repeats included. One of the lowest paths was then tried in DFT. Each saddle has a negative curvature in DFT, and was followed down on both sides. A lower path, or another reaction altogether, may exist.", "zero_point_terms": "They are harmonic, from the vibrations of 9 atoms at and around the reacting bonds, with all the others held. Each is for r²SCAN+rVV10's own states, and needn't suit a method whose value is between others."}, "known_errors": ["This sort of step missed our check against measurements. Against 6 measured barriers to the desorption of H₂ from Si, Ge and diamond, and of HCl and HBr from Ge, with zero-point terms added and the lowest of our mechanisms for each, r²SCAN+rVV10 was off by 0.33 eV on average (15% of their mean size), and too high in 4. On the same structures the error was 0.34 eV (15%) in HSE06-D3(BJ), 0.43 eV (19%) in rev-vdW-DF2, 0.49 eV (21%) in RPBE. Of 8 differences over 0.3 eV between those cases, r²SCAN+rVV10 had the right sign in 8, and was off by 0.63 eV (39%) on average. Most of the references rest on desorption peaks with an assumed prefactor, and are uncertain by about 15%. The largest misses, on diamond, are each for one mechanism. ", "In 94 random steps of this kind, a second search with two to four times the tries found a path more than 0.1 eV lower, or one with no barrier, in 6, where barriers averaged 1.0 eV. Six slower ones hadn't ended, and neither search can find a mechanism that wasn't among its routes.", "On our structures, mostly of non-metals, VASP's single points repeated 133 of r²SCAN+rVV10's barriers to 0.008 eV on average (1% of their mean size), and 159 reaction energies to 0.012 eV (1%). A finer k-mesh moved such values by under 0.01 eV on average (under 1%), and by 0.17 eV at most.", "Energies are electronic ones, extrapolated to no smearing, with no zero-point, thermal or entropy terms and no spin–orbit coupling. They hold for this slab and coverage, and the slab's size wasn't varied for this case."], "reacting_bonds": {"site_and_mechanism": "the two groups join and leave", "bonds_to_form": ["H125–H126"], "bonds_to_break": ["Ga6–H125", "Ga3–H126"]}, "outcome": "One saddle was found on the path.", "values": [{"quantity": "barrier", "definition": "The energy of the saddle less that of the surface before the step.", "eV": {"r²SCAN+rVV10": 2.59, "HSE06-D3(BJ)": 2.71, "rev-vdW-DF2": 2.44, "RPBE": 2.38, "ωB97M-V": 2.92}, "agreement": "The slab's 4 methods with dispersion span 0.48 eV, or 19% of r²SCAN+rVV10's value.", "zero_point_term_to_add_eV": {"r²SCAN+rVV10": -0.08}}, {"quantity": "reverse barrier", "definition": "The energy of the saddle less that of the path's end.", "eV": {"r²SCAN+rVV10": 0.41, "HSE06-D3(BJ)": 0.4, "rev-vdW-DF2": 0.37, "RPBE": 0.34, "ωB97M-V": 0.46}, "agreement": "The slab's 4 methods with dispersion span 0.09 eV, or 22% of r²SCAN+rVV10's value.", "zero_point_term_to_add_eV": {"r²SCAN+rVV10": -0.03}}, {"quantity": "reaction energy", "definition": "The energy of the products apart less that of the surface before the step. It's negative where the step releases energy. The surface after is the lowest of 2 relaxed forms.", "eV": {"r²SCAN+rVV10": 2.42, "HSE06-D3(BJ)": 2.58, "rev-vdW-DF2": 2.23, "RPBE": 1.98, "ωB97M-V": 2.72}, "agreement": "The slab's 4 methods with dispersion agree on the sign, and span 0.49 eV, or 20% of r²SCAN+rVV10's value. RPBE, without dispersion, has the same sign as r²SCAN+rVV10.", "zero_point_term_to_add_eV": {"r²SCAN+rVV10": -0.14}}, {"quantity": "reaction energy before anything leaves", "definition": "The energy of the path's end less that of the surface before the step.", "eV": {"r²SCAN+rVV10": 2.18, "HSE06-D3(BJ)": 2.31, "rev-vdW-DF2": 2.08, "RPBE": 2.04, "ωB97M-V": 2.46}, "agreement": "The slab's 4 methods with dispersion agree on the sign, and span 0.38 eV, or 17% of r²SCAN+rVV10's value. RPBE, without dispersion, has the same sign as r²SCAN+rVV10.", "zero_point_term_to_add_eV": {"r²SCAN+rVV10": -0.05}}, {"quantity": "desorption energy of what leaves", "definition": "The energy of the products apart less that of the path's end. It includes the surface's relaxation afterwards, and no barrier to it was searched for.", "eV": {"r²SCAN+rVV10": 0.24, "HSE06-D3(BJ)": 0.27, "rev-vdW-DF2": 0.15, "RPBE": -0.05, "ωB97M-V": 0.26}, "agreement": "The slab's 4 methods with dispersion agree on the sign, and span 0.12 eV, or 50% of r²SCAN+rVV10's value. RPBE, without dispersion, has the opposite sign to r²SCAN+rVV10.", "zero_point_term_to_add_eV": {"r²SCAN+rVV10": -0.09}}], "rate_constants": {"about": "log₁₀ of rates in s⁻¹ over one saddle at one site, by harmonic transition-state theory. Each takes its method's energies, and r²SCAN+rVV10's quantum vibrations of the atoms that the zero-point terms cover, with those under 50 cm⁻¹ raised to that. The spread is that of the methods with dispersion. It isn't the whole error, since tunnelling, other paths, anharmonic motion and the other atoms' entropy are left out. None is given where a barrier is too low for the theory, or from a molecule that the method binds by under 3kT. They haven't been checked against measurements, and aren't rates of growth or etching.", "tables": [{"of": "From the surface before the step over the saddle.", "rates": [{"celsius": 700, "log10_per_second": {"r²SCAN+rVV10": 1.1, "HSE06-D3(BJ)": 0.4, "rev-vdW-DF2": 1.8, "RPBE": 2.1, "ωB97M-V": -0.7}, "spread_in_decades": 2.5}, {"celsius": 900, "log10_per_second": {"r²SCAN+rVV10": 3.4, "HSE06-D3(BJ)": 2.9, "rev-vdW-DF2": 4.0, "RPBE": 4.3, "ωB97M-V": 1.9}, "spread_in_decades": 2.1}, {"celsius": 1100, "log10_per_second": {"r²SCAN+rVV10": 5.0, "HSE06-D3(BJ)": 4.6, "rev-vdW-DF2": 5.5, "RPBE": 5.8, "ωB97M-V": 3.8}, "spread_in_decades": 1.7}]}]}, "states": {"about": "All of these are r²SCAN+rVV10's, unless a key names another method. An atom's number is its place in the cell, and a bonded neighbour is any atom within about 1.3 times the sum of the covalent radii, which at a saddle can be a mere contact. Energies count from the surface before the step, with any arriving gas far away. An imaginary wavenumber is from DFT's curvature along a direction that the optimiser's model gave, so its size is a lower limit. Stiff vibrations are the harmonic ones above 1300 cm⁻¹, of the atoms around the reacting bonds alone. Atoms' moments are Hirshfeld's. A slab's gap and edges are those of the whole thin slab at its k-points, surface states and underside included, so they aren't the material's own. Those points omit Γ, so they can overstate even the slab's gap, and serve only to compare states. Where a molecule has no bound empty level, its LUMO is a state of its box. The dipole is the whole cell's, and is positive where its positive end is on top.", "in_order": [{"state": "the surface before the step", "is": "a minimum", "energy_eV": 0.0, "lengths_Å": {"H125–H126": 3.14, "Ga6–H125": 1.55, "Ga3–H126": 1.55}, "stiff_vibrations_per_cm": [1989, 1998], "bonded_neighbours_Å": {"Ga3": "H126 1.55, N17 1.94, N15 1.96, N13 1.96", "Ga6": "H125 1.55, N17 1.94, N16 1.96, N20 1.96", "H125": "Ga6 1.55", "H126": "Ga3 1.55"}, "bader_charges_e": {"Ga3": 1.49, "Ga6": 1.49, "H125": -0.37, "H126": -0.37}, "gap_eV": {"r²SCAN+rVV10": 3.22, "HSE06-D3(BJ)": 4.13}, "band_edges_from_the_vacuum_eV": {"r²SCAN+rVV10": {"highest_filled": -6.99, "lowest_empty": -3.77}, "HSE06-D3(BJ)": {"highest_filled": -7.52, "lowest_empty": -3.38}}, "dipole_e_Å": 0.71}, {"state": "the path's start", "is": "a minimum", "energy_eV": 0.0, "lengths_Å": {"H125–H126": 3.14, "Ga6–H125": 1.55, "Ga3–H126": 1.55}}, {"state": "the saddle", "is": "a saddle", "energy_eV": 2.59, "lengths_Å": {"H125–H126": 0.78, "Ga6–H125": 2.34, "Ga3–H126": 2.42}, "angles_deg": {"Ga6–H125–H126": 123, "Ga3–H126–H125": 117}, "imaginary_wavenumber_per_cm": 431, "stiff_vibrations_per_cm": [3559], "bonded_neighbours_Å": {"Ga3": "N17 1.96, N15 1.97, N13 1.98", "Ga6": "N17 1.96, N20 1.97, N16 1.97", "H125": "H126 0.78", "H126": "H125 0.78"}, "bader_charges_e": {"Ga3": 1.15, "Ga6": 1.16, "H125": -0.04, "H126": -0.04}, "moments_muB": {"cell": 0.0, "Ga3": 0.48, "Ga6": -0.47}, "gap_eV": {"r²SCAN+rVV10": 1.31, "HSE06-D3(BJ)": 1.82}, "dipole_e_Å": 0.77}, {"state": "the path's end", "is": "a minimum", "energy_eV": 2.18, "lengths_Å": {"H125–H126": 0.76, "Ga6–H125": 3.36, "Ga3–H126": 3.94}, "stiff_vibrations_per_cm": [4136], "bonded_neighbours_Å": {"Ga3": "N17 1.95, N13 1.97, N15 1.98", "Ga6": "N17 1.95, N16 1.97, N20 1.98", "H125": "H126 0.76", "H126": "H125 0.76"}, "bader_charges_e": {"Ga3": 1.12, "Ga6": 1.12, "H125": 0.0, "H126": 0.01}, "moments_muB": {"cell": 0.0, "Ga3": 0.5, "Ga6": -0.5}, "gap_eV": {"r²SCAN+rVV10": 1.51, "HSE06-D3(BJ)": 1.98}, "dipole_e_Å": 0.84}, {"state": "the surface after the step", "is": "a minimum", "bonded_neighbours_Å": {"Ga3": "N17 1.95, N13 1.97, N15 1.99", "Ga6": "N17 1.95, N16 1.97, N20 1.99"}, "bader_charges_e": {"Ga3": 1.13, "Ga6": 1.12}, "moments_muB": {"cell": 0.0, "Ga3": -0.51, "Ga6": 0.51}, "gap_eV": {"r²SCAN+rVV10": 1.45, "HSE06-D3(BJ)": 1.93}, "band_edges_from_the_vacuum_eV": {"r²SCAN+rVV10": {"highest_filled": -5.32, "lowest_empty": -3.87}, "HSE06-D3(BJ)": {"highest_filled": -5.49, "lowest_empty": -3.56}}, "dipole_e_Å": 0.75}, {"state": "the leaving gas", "is": "a molecule of H₂", "lengths_Å": {"H125–H126": 0.74}, "stiff_vibrations_per_cm": [4433], "bonded_neighbours_Å": {"H125": "H126 0.74", "H126": "H125 0.74"}, "bader_charges_e": {"H125": 0.0, "H126": 0.0}, "homo_lumo_gap_eV": {"r²SCAN+rVV10": 10.91, "HSE06-D3(BJ)": 11.49}}]}, "structures": {"about": "Positions in Å of the reacting groups and the atoms that hold them, with the vacuum along +z. The slab is periodic in its plane, so two bonded atoms may be printed a cell apart. The minima and saddles are r²SCAN+rVV10's.", "the path's start": "Ga3 0.92 1.59 16.58; Ga6 3.59 3.13 16.58; N13 1.78 0.00 15.80; N15 -0.89 1.54 15.80; N16 4.53 1.59 15.80; N17 1.81 3.13 15.80; N20 4.53 4.67 15.80; H125 3.62 3.13 18.13; H126 0.90 1.56 18.13", "the saddle": "Ga3 0.88 1.57 16.59; Ga6 3.62 3.16 16.58; N13 1.77 -0.01 15.80; N15 -0.92 1.53 15.78; N16 4.54 1.59 15.80; N17 1.81 3.12 15.83; N20 4.55 4.69 15.78; H125 3.04 1.86 18.44; H126 2.38 1.43 18.48", "the path's end": "Ga3 0.96 1.59 16.58; Ga6 3.56 3.09 16.58; N13 1.79 -0.01 15.80; N15 -0.87 1.53 15.83; N16 4.54 1.58 15.80; N17 1.79 3.16 15.77; N20 4.53 4.65 15.83; H125 3.52 0.26 18.40; H126 3.81 -0.44 18.39"}, "run_times": ["relaxations with the learned potential PET-MAD and D3(BJ) (126 atoms): 28 s on 8 vCPUs (Intel Xeon).", "search for the step's paths with the learned potential PET-MAD and D3(BJ) (126 atoms): 610 s on 16 vCPUs (AMD EPYC).", "r²SCAN+rVV10 relaxation in our DFT code, with the learned potential PET-MAD choosing the steps, 4 runs (124 to 126 atoms): 78 to 1,231 s each on 16 vCPUs (AMD EPYC, Intel Xeon).", "r²SCAN+rVV10 single point in our DFT code, with a search for lower electronic states, 8 runs (124 to 126 atoms): 272 to 804 s each on 16 vCPUs (AMD EPYC, Intel Xeon).", "r²SCAN+rVV10 search for saddles and their ends in our DFT code, with the learned potential PET-MAD choosing the steps (126 atoms): 1,851 s on 16 vCPUs (AMD EPYC).", "r²SCAN+rVV10 relaxation of a molecule in our DFT code, with the learned potential PET-MAD choosing the steps (2 atoms): 47 s on 8 vCPUs (Intel Xeon).", "r²SCAN+rVV10 single point of a molecule in our DFT code, with a search for lower electronic states (2 atoms): 63 s on 8 vCPUs (Intel Xeon).", "rev-vdW-DF2 single point of a molecule in our DFT code, with a search for lower electronic states (2 atoms): 28 s on 8 vCPUs (Intel Xeon).", "RPBE single point of a molecule in our DFT code, with a search for lower electronic states (2 atoms): 15 s on 8 vCPUs (Intel Xeon).", "HSE06-D3(BJ) single point of a molecule in our DFT code, with a search for lower electronic states (2 atoms): 25 s on 8 vCPUs (Intel Xeon).", "ωB97M-V single point of a molecule in our DFT code, with a search for lower electronic states (2 atoms): 93 s on 8 vCPUs (Intel Xeon).", "rev-vdW-DF2 single point in our DFT code, with a search for lower electronic states (126 atoms): 177 s on 16 vCPUs (Intel Xeon).", "RPBE single point in our DFT code, with a search for lower electronic states (126 atoms): 82 s on 16 vCPUs (AMD EPYC).", "HSE06-D3(BJ) single point in our DFT code, with a search for lower electronic states (126 atoms): 26 s on one H100.", "ωB97M-V single point in our DFT code, with a search for lower electronic states (126 atoms): 70 s on one H100.", "rev-vdW-DF2 single points on 3 structures in our DFT code, with a search for lower electronic states (126 atoms): 1,240 s on 16 vCPUs (Intel Xeon).", "RPBE single points on 3 structures in our DFT code, with a search for lower electronic states (126 atoms): 980 s on 16 vCPUs (AMD EPYC).", "HSE06-D3(BJ) single points on 3 structures in our DFT code, with a search for lower electronic states (126 atoms): 74 s on one H100.", "ωB97M-V single points on 3 structures in our DFT code, with a search for lower electronic states (126 atoms): 235 s on one H100.", "r²SCAN+rVV10 force constants by finite differences in our DFT code, 4 runs (124 to 126 atoms): 2,140 to 5,689 s each on 16 vCPUs (AMD EPYC, Intel Xeon).", "r²SCAN+rVV10 force constants by finite differences in our DFT code (2 atoms): 62 s on 8 vCPUs (Intel Xeon)."]}